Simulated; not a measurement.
{"formula": "Ba5In2Al2IrO13Cl", "space_group": "P6_3/mmc", "property": "band gap", "method": {"name": "HSE06, without phonons or spin–orbit coupling", "program": "dft", "known_error": "In our one test on a magnet of a 4d or 5d metal HSE06's gap was about 2 eV wider than the measured one, and in 44 magnetic insulators of 3d metals it missed by 0.7 eV on average."}, "notes": ["Whether the gap is direct is judged in the zone of the magnetic cell, which is twice as large as the crystal's primitive cell and folds its bands.", "Spin–orbit coupling, which is left out, may change this gap.", "An atomic sphere holds only a third to three quarters of a 4d or 5d ion's spin.", "The remaining notes are on the crystal's structure and ground state.", "The magnetic orders were compared without spin–orbit coupling, which is strong on Ir, and can change which is lowest.", "r²SCAN can choose the wrong magnetic order, or give one to a crystal that really has none."], "caution": "The crystal's structure or ground state is in some doubt; see the notes after the results.", "structure": {"cell": {"a": 5.874, "c": 25.231}, "sites": [["Ba", "2b", 0, 0, 0.25], ["Ba", "4f", "1/3", "2/3", 0.0399], ["Ba", "4f", "1/3", "2/3", 0.6307], ["In", "4e", 0, 0, 0.1122], ["Al", "4f", "1/3", "2/3", 0.1817], ["Ir", "2a", 0, 0, 0], ["O", "2c", "1/3", "2/3", 0.25], ["O", "12k", 0.1548, 0.3096, 0.5474], ["O", "12k", 0.1734, 0.3468, 0.1551], ["Cl", "2d", "1/3", "2/3", 0.75]], "relaxed_in": "r²SCAN", "starting_structure": "a measured one from the Crystallography Open Database"}, "values": {"band_gap_eV": 1.73, "gap_type": "indirect", "least_direct_gap_eV": 1.78, "band_gap_with_spin_orbit_eV": null, "sizes_of_the_largest_moments_within_atomic_spheres_μB": {"Ir": 0.91, "O": 0.1}}, "ground_state": {"method": "r²SCAN", "program": "dft", "energy_above_hull_meV_per_atom": 0, "band_gap_eV": 0.56, "band_gap_with_spin_orbit_eV": 0.32, "magnetic_order": "antiferromagnetic"}, "notes_on_the_results": {"notes": ["HSE06 with spin–orbit coupling isn't set up here for magnets. The change that the coupling makes in r²SCAN would leave a gap of 1.49 eV, but what it does to this partly filled shell there needn't hold in HSE06.", "The remaining notes are on the crystal's structure and ground state.", "The ground state's band edges weren't searched for again with spin–orbit coupling, so its gap with that may be too wide.", "By the formula's charges, its Ir has four 5d electrons, and in an octahedron spin–orbit coupling usually leaves such an ion with no moment (J = 0). So the real crystal may well have no moments on Ir, and no order of them. In our tests K₂OsBr₆ and Ba₂YIrO₆ kept their moments even with the coupling, though both are really non-magnetic (Warzanowski et al., doi:10.1103/PhysRevB.108.125120, 2023; and Hammerath et al., arXiv:1707.06027, 2017)."]}, "run_times": {"this_property": ["HSE06 single point with band energies (96 atoms, 6 k-points, bands at 3 k-points, spin-polarised): 4.3 min on 32 vCPUs (AMD EPYC)."]}}